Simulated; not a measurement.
{"title": "S in place of N, by its depth in GaN(10-10)", "sort": "surface segregation", "process": "epitaxy on GaN from the vapour, or its doping, pretreatment or contamination", "equation": "S (deep) + N (shallow) → S (shallow) + N (deep)", "surface": "GaN(10-10): the unreconstructed m-plane. It is clean.", "series": [{"series": "surface segregation, as the dopant changes (its sublattice: anion sites; crystal: GaN; face: (10-10); cover: none)", "what_changes": "the dopant", "here": "S"}, {"series": "surface segregation, as the face changes (dopant: S; its sublattice: anion sites; crystal: GaN; cover: none)", "what_changes": "the face", "here": "(10-10)"}, {"series": "surface segregation, as the crystal changes (dopant: S; its sublattice: anion sites; face: (10-10); cover: none)", "what_changes": "the crystal", "here": "GaN"}], "method": {"slab": "The slab has 10 atomic layers, and was built at the bulk's r²SCAN+rVV10 lattice constants. Its lowest two layers are held, as is the underside's ending of H. The top's reconstruction and cover were chosen, and weren't tested against others. The dopant was relaxed from the lattice's sites, and from those with four neighbours in the lattice also with one bond stretched. No other form, such as an interstitial, was searched for. For this record DFT relaxed all but the 48 held atoms of the slab's 176 (Ga₈₀N₇₉H₁₆S), in a periodic cell of 12.71 by 10.35 Å at 90° (1.32 nm²) that is 27.5 Å high.", "dft": "Plane-wave PAW DFT in our DFT code, with a cutoff of 510 eV (around which the plane waves fade out), a 2×2 mesh of k-points shifted from Γ by 0.5 and 0.5 of a step, Gaussian smearing of 0.02 eV and a dipole correction. Structures were converged on r²SCAN+rVV10's own forces, to 0.03 eV/Å unless a doubt says otherwise, by our optimiser, in which a learned potential only chooses the next point. Each energy is then a single point with a search for lower electronic states, magnetic ones included. The values in HSE06-D3(BJ), rev-vdW-DF2, RPBE and ωB97M-V are such single points on r²SCAN+rVV10's structures, and not those methods' own minima or saddles. RPBE has no dispersion term, so can put a state that dispersion binds, as it does a large adsorbed molecule, far too high.", "search": "Each slab was relaxed by DFT from the built lattice, with no search for rebuilt forms, so a lower form may exist.", "warnings": "The optimiser's points go through the program's interface for dynamics, which can warn of a trajectory's energy whenever the search jumps to an unrelated structure. A real change of electronic state at a given structure shows against its single point, and is then listed as a doubt."}, "known_errors": ["This sort of step missed our check against measurements. Against 6 measured segregation enthalpies on Si(001) and Ge(001), r²SCAN+rVV10 was off by 0.29 eV on average (53% of their mean size), and too low in 4. On the same structures the error was 0.30 eV (53%) in HSE06-D3(BJ), 0.26 eV (47%) in rev-vdW-DF2, 0.28 eV (51%) in RPBE. Of 9 differences over 0.3 eV between those cases, r²SCAN+rVV10 had the right sign in 8, and was off by 0.39 eV (72%) on average. The references are all one laboratory's, from growth that may not have reached equilibrium, and no compound was checked.", "On our structures, mostly of non-metals, VASP's single points repeated 133 of r²SCAN+rVV10's barriers to 0.008 eV on average (1% of their mean size), and 159 reaction energies to 0.012 eV (1%). A finer k-mesh moved such values by under 0.01 eV on average (under 1%), and by 0.17 eV at most.", "Segregation energies can depend more on the k-mesh than that average, where the dopant gives a carrier. A dopant can also give its carrier to the surface's own states, and its energy then needn't have levelled off by the deep reference's layer.", "Energies are electronic ones, extrapolated to no smearing, with no zero-point, thermal or entropy terms and no spin–orbit coupling. They hold for this slab and coverage, and the slab's size wasn't varied for this case."], "doubts": ["Some of these results are doubtful; see the notes after them."], "values": [{"quantity": "segregation energy to the top atomic layer", "definition": "The neutral slab's energy with the S atom there, less that with it in the sixth atomic layer, so it's negative where the shallower site is favoured. There is one S atom to 132 Å² of the face, so neither state is the dilute bulk's. A state whose carrier was spread out was also relaxed from the structure and moments of one in which it's trapped.", "eV": {"r²SCAN+rVV10": -2.76, "HSE06-D3(BJ)": -2.76, "rev-vdW-DF2": -2.62, "RPBE": -2.69}, "agreement": "The slab's 3 methods with dispersion agree on the sign, and span 0.14 eV, or 5% of r²SCAN+rVV10's value. RPBE, without dispersion, has the same sign as r²SCAN+rVV10."}, {"quantity": "segregation energy to the second atomic layer", "definition": "As for the value before, at this site.", "eV": {"r²SCAN+rVV10": -0.84, "HSE06-D3(BJ)": -0.83, "rev-vdW-DF2": -0.75, "RPBE": -0.77}, "agreement": "The slab's 3 methods with dispersion agree on the sign, and span 0.09 eV, or 11% of r²SCAN+rVV10's value. RPBE, without dispersion, has the same sign as r²SCAN+rVV10."}, {"quantity": "segregation energy to the third atomic layer", "definition": "As for the value before, at this site.", "eV": {"r²SCAN+rVV10": -0.74, "HSE06-D3(BJ)": -0.76, "rev-vdW-DF2": -0.73, "RPBE": -0.77}, "agreement": "The slab's 3 methods with dispersion agree on the sign, and span 0.03 eV, or 4% of r²SCAN+rVV10's value. RPBE, without dispersion, has the same sign as r²SCAN+rVV10."}, {"quantity": "segregation energy to the fourth atomic layer", "definition": "As for the value before, at this site.", "eV": {"r²SCAN+rVV10": -0.23, "HSE06-D3(BJ)": -0.25, "rev-vdW-DF2": -0.2, "RPBE": -0.2}, "agreement": "The slab's 3 methods with dispersion agree on the sign, and span 0.05 eV, or 22% of r²SCAN+rVV10's value. RPBE, without dispersion, has the same sign as r²SCAN+rVV10."}], "states": {"about": "All of these are r²SCAN+rVV10's, unless a key names another method. An atom's number is its place in the cell, and a bonded neighbour is any atom within about 1.3 times the sum of the covalent radii, which at a saddle can be a mere contact. Atoms' moments are Hirshfeld's. A slab's gap and edges are those of the whole thin slab at its k-points, surface states and underside included, so they aren't the material's own. Those points omit Γ, so they can overstate even the slab's gap, and serve only to compare states. The dipole is the whole cell's, and is positive where its positive end is on top.", "each": [{"state": "S in the top atomic layer", "formula": "Ga₈₀N₇₉H₁₆S", "forms_relaxed_by_dft": 1, "bonded_neighbours_Å": {"S6": "Ga26 2.28, Ga27 2.28, Ga2 2.38"}, "bader_charges_e": {"S6": -0.97}, "moments_muB": {"cell": 1.0, "Ga2": 0.56}, "gap_eV": {"r²SCAN+rVV10": 1.21, "HSE06-D3(BJ)": 1.68}, "band_edges_from_the_vacuum_eV": {"r²SCAN+rVV10": {"highest_filled": -4.74, "lowest_empty": -3.53}, "HSE06-D3(BJ)": {"highest_filled": -4.85, "lowest_empty": -3.17}}, "dipole_e_Å": 0.02, "positions_Å": "Ga2 4.77 2.29 19.66; S6 4.77 4.65 19.98; Ga26 3.08 5.15 18.54; Ga27 6.45 5.15 18.54"}, {"state": "S in the second atomic layer", "formula": "Ga₈₀N₇₉H₁₆S", "forms_relaxed_by_dft": 2, "bonded_neighbours_Å": {"S22": "Ga2 2.20, Ga18 2.26, Ga34 2.36, Ga1 2.40"}, "bader_charges_e": {"S22": -1.0}, "moments_muB": {"cell": 1.0, "Ga1": 0.58, "N5": 0.12}, "gap_eV": {"r²SCAN+rVV10": 1.32, "HSE06-D3(BJ)": 1.84}, "band_edges_from_the_vacuum_eV": {"r²SCAN+rVV10": {"highest_filled": -4.88, "lowest_empty": -3.55}, "HSE06-D3(BJ)": {"highest_filled": -5.03, "lowest_empty": -3.19}}, "dipole_e_Å": 0.02, "positions_Å": "Ga1 1.19 2.89 19.91; Ga2 4.99 2.85 19.32; Ga18 3.17 -0.33 18.64; S22 3.07 1.93 18.77; Ga34 3.16 2.64 16.52"}, {"state": "S in the third atomic layer", "formula": "Ga₈₀N₇₉H₁₆S", "forms_relaxed_by_dft": 2, "bonded_neighbours_Å": {"S38": "Ga58 2.23, Ga57 2.23, Ga34 2.26, Ga26 2.43"}, "bader_charges_e": {"S38": -1.07}, "moments_muB": {"cell": 1.0, "Ga1": 0.53}, "gap_eV": {"r²SCAN+rVV10": 0.73, "HSE06-D3(BJ)": 1.16}, "band_edges_from_the_vacuum_eV": {"r²SCAN+rVV10": {"highest_filled": -4.27, "lowest_empty": -3.54}, "HSE06-D3(BJ)": {"highest_filled": -4.31, "lowest_empty": -3.15}}, "dipole_e_Å": -0.13, "positions_Å": "Ga26 3.16 5.20 19.12; Ga34 3.16 2.27 16.69; S38 3.18 4.54 16.78; Ga57 1.38 5.22 15.65; Ga58 4.97 5.22 15.65"}, {"state": "S in the fourth atomic layer", "formula": "Ga₈₀N₇₉H₁₆S", "forms_relaxed_by_dft": 2, "bonded_neighbours_Å": {"S54": "Ga35 2.24, Ga66 2.26, Ga50 2.26, Ga34 2.30"}, "bader_charges_e": {"S54": -1.06}, "moments_muB": {"cell": 1.0, "Ga1": 0.56}, "gap_eV": {"r²SCAN+rVV10": 0.79, "HSE06-D3(BJ)": 1.26}, "band_edges_from_the_vacuum_eV": {"r²SCAN+rVV10": {"highest_filled": -4.33, "lowest_empty": -3.55}, "HSE06-D3(BJ)": {"highest_filled": -4.41, "lowest_empty": -3.15}}, "dipole_e_Å": -0.19, "positions_Å": "Ga34 2.88 2.69 16.90; Ga35 6.58 2.68 16.80; Ga50 4.76 -0.35 15.79; S54 4.73 1.91 15.79; Ga66 4.76 2.66 13.66"}, {"state": "S in the sixth atomic layer", "formula": "Ga₈₀N₇₉H₁₆S", "forms_relaxed_by_dft": 3, "bonded_neighbours_Å": {"S86": "Ga98 2.23, Ga66 2.25, Ga65 2.26, Ga82 2.26"}, "bader_charges_e": {"S86": -1.06}, "moments_muB": {"cell": 1.0, "Ga1": 0.52}, "gap_eV": {"r²SCAN+rVV10": 0.61, "HSE06-D3(BJ)": 1.01}, "band_edges_from_the_vacuum_eV": {"r²SCAN+rVV10": {"highest_filled": -4.24, "lowest_empty": -3.63}, "HSE06-D3(BJ)": {"highest_filled": -4.26, "lowest_empty": -3.24}}, "dipole_e_Å": -0.45, "positions_Å": "Ga65 1.34 2.66 14.10; Ga66 5.01 2.66 14.09; Ga82 3.18 -0.36 13.03; S86 3.17 1.90 13.02; Ga98 3.18 2.67 10.92"}]}, "notes_on_the_results": {"doubts": ["In the deep reference an unpaired carrier is trapped on Ga1, 6.8 Å from the dopant. So that is no neutral dopant in the bulk, and each value depends on the reference's depth, through the two charges' attraction."]}, "run_times": ["r²SCAN+rVV10 relaxation in our DFT code, with the learned potential PET-MAD choosing the steps, 10 runs (176 atoms): 402 to 1,459 s each on 32 vCPUs (AMD EPYC, Intel Xeon).", "r²SCAN+rVV10 single point in our DFT code, with a search for lower electronic states, 10 runs (176 atoms): 198 to 830 s each on 32 vCPUs (AMD EPYC, Intel Xeon).", "rev-vdW-DF2 single point in our DFT code, with a search for lower electronic states, 5 runs (176 atoms): 166 to 600 s each on 32 vCPUs (AMD EPYC, AMD EPYC 9755, Intel Xeon).", "RPBE single point in our DFT code, with a search for lower electronic states, 5 runs (176 atoms): 180 to 359 s each on 32 vCPUs (AMD EPYC, Intel Xeon).", "HSE06-D3(BJ) single point in our DFT code, with a search for lower electronic states, 5 runs (176 atoms): 624 to 1,371 s each on 60 vCPUs (AMD EPYC, Intel Xeon).", "ωB97M-V single point in our DFT code, with a search for lower electronic states, 2 runs (176 atoms): 1,773 to 1,914 s each on 60 vCPUs (AMD EPYC)."]}